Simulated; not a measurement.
{"material": "amorphous Ga₀.₈Mg₀.₂O₁.₄ on Si", "family": "amorphous insulators on silicon, germanium and other cubic channels", "design": {"channel": "Si", "host": "Ga", "guest": "Mg", "share": 0.2, "nitrogen": 0}, "what": "one periodic stack of amorphous Ga₀.₈Mg₀.₂O₁.₄ and Si(001), with two interfaces", "formula": "Ga44Mg11O93Si88", "method": "A stack is periodic, with two abrupt interfaces on Si(001), and has no native oxide, interlayer, hydrogen or fixed charge. The insulator has just enough extra anions to take the electrons of the faces' cut bonds. The insulator was melted and quenched between the faces by the learned potential PET-MAD, with every mass set to 25 u, under restraints that keep the channel whole, its back bonds free of anions, the anions apart and the film unpolarised. Then r²SCAN relaxed it for up to about eight steps at one k-point, with the channel's inner planes held, and lined up the two sides by the potentials at their atoms. The insulator's edges are medians over 6 cells of the glass alone, which PET-MAD quenched and r²SCAN relaxed. They are from PBE0 with 1/ε∞ of exact exchange, in one snapshot of PET-MAD's zero-point and 300 K vibrations. The channel's edges are HSE06's at r²SCAN's lattice, with the valence edge raised as spin–orbit coupling raises r²SCAN's. The code is our DFT code, but for the channel's lattice and spin–orbit shift and the glass's ε∞, which are VASP's.", "check_against_measurements": {"summary": "This method failed its check, against internal photoemission from one group on 12 channels and photoemission from seven groups on silicon. Between channels, a change in the insulator's conduction edge over the channel's valence edge was 0.68 eV off (root mean square), where 0.5 was allowed and predicting no change gives 0.70. A change of insulator was 0.69 eV off for electrons, against 0.64, and 0.87 for holes, against 0.92. Without silica, both were about twice as far off as predicting no change. Against internal photoemission, the conduction edges of insulators other than silica lay 0.5 eV too low on silicon, on average, and 0.5 eV too high on germanium. Barriers for holes were 0.7 eV too high on average, and Al₂O₃'s and HfO₂'s on silicon 0.9 to 2.3 eV too high. Nine of the alloy channels weren't compared, SiGe among them. The channel's gap, which the barrier for electrons subtracts, is unchecked, as are the density, the permittivity and the bonds.", "properties": {}}, "caveats": ["The potential feels no long-range field, and it sets where the ions near the interface end up, and so the interface's dipole. Melting eight pairs again in r²SCAN moved their mean barriers by up to 0.7 eV, and the standard errors leave that out.", "A stack has a gap if r²SCAN gives it over 0.3 eV at its one k-point. The others are averaged in, and the mean is unsound if they are the majority.", "By our own rule, a cell is partly crystallised if its cations' strongest Bragg peak is over half a perfect crystal's. Glassy ones have 0.15 to 0.4 of it, and some lie between.", "The hybrid's gaps of these glasses can miss those of real films by about 2 eV either way. Silica's is 9.9 eV against a measured 8.9 (Afanas'ev and Stesmans, 2000)."], "this_stack": {"electron_barrier_ev": -0.407, "hole_barrier_ev": 4.193, "r2scan_gap_at_one_k_point_ev": 0.352}, "mean_of_all_stacks": {"electron_barrier_ev": null, "hole_barrier_ev": null, "percent_with_a_gap": 10.0}, "partly_crystallised": false, "strongest_bragg_peak_of_the_cations": 0.226, "mean_atom_of_the_channel_faces": {"bonds_to_insulator_anions": 2.0, "bonds_to_insulator_cations": 0.0, "bonds_along_the_face": 0.0, "share_with_under_four_bonds": 0.0}, "largest_force_left_ev_angstrom": 0.098, "quench_ps": 14.1, "structure_from_learned_potential": {"lattice_angstrom": [[10.88, 0.0, 0.0], [0.0, 10.88, 0.0], [0.0, 0.0, 31.546]], "sites_fractional": [["Si", 0.0027, 0.017, 0.4353], ["Si", 0.2196, 0.2173, 0.4335], ["Si", 0.0329, 0.5041, 0.4351], ["Si", 0.2078, 0.7405, 0.4318], ["Si", 0.5249, 0.0248, 0.426], ["Si", 0.7267, 0.2364, 0.4269], ["Si", 0.5144, 0.5188, 0.4351], ["Si", 0.7287, 0.724, 0.4302], ["Si", 0.1307, 0.3693, 0.3885], ["Si", 0.3694, 0.1234, 0.388], ["Si", 0.1063, 0.8769, 0.3878], ["Si", 0.3674, 0.631, 0.3936], ["Si", 0.6116, 0.376, 0.3874], ["Si", 0.8747, 0.1282, 0.3882], ["Si", 0.6284, 0.8726, 0.3873], ["Si", 0.8781, 0.612, 0.3921], ["Si", 0.0003, 0.2512, 0.345], ["Si", 0.2448, 0.9953, 0.3456], ["Si", 0.9916, 0.7437, 0.3455], ["Si", 0.254, 0.5007, 0.3466], ["Si", 0.4924, 0.2491, 0.3443], ["Si", 0.7526, 0.9999, 0.3449], ["Si", 0.496, 0.7486, 0.3465], ["Si", 0.7485, 0.4967, 0.3462], ["Si", 0.125, 0.125, 0.3018], ["Si", 0.375, 0.375, 0.3018], ["Si", 0.125, 0.625, 0.3018], ["Si", 0.375, 0.875, 0.3018], ["Si", 0.625, 0.125, 0.3018], ["Si", 0.875, 0.375, 0.3018], ["Si", 0.625, 0.625, 0.3018], ["Si", 0.875, 0.875, 0.3018], ["Si", 0.0, 0.0, 0.2587], ["Si", 0.25, 0.25, 0.2587], ["Si", 0.0, 0.5, 0.2587], ["Si", 0.25, 0.75, 0.2587], ["Si", 0.5, 0.0, 0.2587], ["Si", 0.75, 0.25, 0.2587], ["Si", 0.5, 0.5, 0.2587], ["Si", 0.75, 0.75, 0.2587], ["Si", 0.125, 0.375, 0.2155], ["Si", 0.375, 0.125, 0.2155], ["Si", 0.125, 0.875, 0.2155], ["Si", 0.375, 0.625, 0.2155], ["Si", 0.625, 0.375, 0.2155], ["Si", 0.875, 0.125, 0.2155], ["Si", 0.625, 0.875, 0.2155], ["Si", 0.875, 0.625, 0.2155], ["Si", 0.0, 0.25, 0.1724], ["Si", 0.25, 0.0, 0.1724], ["Si", 0.0, 0.75, 0.1724], ["Si", 0.25, 0.5, 0.1724], ["Si", 0.5, 0.25, 0.1724], ["Si", 0.75, 0.0, 0.1724], ["Si", 0.5, 0.75, 0.1724], ["Si", 0.75, 0.5, 0.1724], ["Si", 0.125, 0.125, 0.1293], ["Si", 0.375, 0.375, 0.1293], ["Si", 0.125, 0.625, 0.1293], ["Si", 0.375, 0.875, 0.1293], ["Si", 0.625, 0.125, 0.1293], ["Si", 0.875, 0.375, 0.1293], ["Si", 0.625, 0.625, 0.1293], ["Si", 0.875, 0.875, 0.1293], ["Si", 0.0053, 0.9944, 0.0853], ["Si", 0.2548, 0.2494, 0.087], ["Si", 0.996, 0.5009, 0.0866], ["Si", 0.2576, 0.747, 0.0838], ["Si", 0.5048, 0.9954, 0.0858], ["Si", 0.7536, 0.2539, 0.0858], ["Si", 0.5022, 0.4984, 0.0834], ["Si", 0.7536, 0.7507, 0.0852], ["Si", 0.1245, 0.3751, 0.0467], ["Si", 0.3891, 0.1309, 0.0445], ["Si", 0.137, 0.8756, 0.04], ["Si", 0.384, 0.6246, 0.0368], ["Si", 0.6354, 0.3784, 0.0394], ["Si", 0.8854, 0.1307, 0.0449], ["Si", 0.6332, 0.8756, 0.0406], ["Si", 0.8839, 0.6322, 0.0411], ["Si", 0.037, 0.2258, 0.0013], ["Si", 0.2529, 0.025, 0.0012], ["Si", 0.0362, 0.7278, 0.9961], ["Si", 0.228, 0.5075, 0.0016], ["Si", 0.5358, 0.2254, 0.9981], ["Si", 0.7492, 0.0251, 0.002], ["Si", 0.5322, 0.7377, 0.9925], ["Si", 0.7416, 0.5298, 0.9974], ["O", 0.4516, 0.6802, 0.8236], ["Mg", 0.9049, 0.418, 0.7383], ["Ga", 0.6778, 0.4748, 0.6595], ["Ga", 0.3017, 0.6248, 0.7964], ["Ga", 0.3544, 0.8941, 0.4987], ["O", 0.7043, 0.1835, 0.6769], ["O", 0.8026, 0.5509, 0.6275], ["Ga", 0.6968, 0.7803, 0.6992], ["O", 0.0148, 0.5031, 0.6954], ["Ga", 0.3103, 0.9346, 0.7762], ["O", 0.1092, 0.8259, 0.862], ["O", 0.0589, 0.2481, 0.7944], ["Mg", 0.1985, 0.5753, 0.5955], ["Ga", 0.8712, 0.1749, 0.6704], ["O", 0.9201, 0.777, 0.7921], ["O", 0.1332, 0.6161, 0.9865], ["O", 0.6784, 0.8279, 0.8164], ["O", 0.8044, 0.1599, 0.8952], ["Ga", 0.679, 0.1061, 0.86], ["O", 0.6366, 0.3509, 0.6196], ["Ga", 0.1692, 0.3878, 0.5196], ["O", 0.029, 0.3512, 0.8763], ["Ga", 0.6408, 0.1082, 0.5497], ["O", 0.4498, 0.8324, 0.5886], ["Ga", 0.1768, 0.45, 0.6892], ["O", 0.2499, 0.4116, 0.9635], ["O", 0.3157, 0.9875, 0.6443], ["O", 0.8057, 0.4849, 0.9522], ["O", 0.5925, 0.6911, 0.7349], ["O", 0.9718, 0.4964, 0.7912], ["Mg", 0.9, 0.3244, 0.5127], ["Ga", 0.4335, 0.3755, 0.7826], ["Mg", 0.8683, 0.3246, 0.9108], ["O", 0.638, 0.1183, 0.9862], ["O", 0.3809, 0.7952, 0.7062], ["O", 0.3353, 0.0301, 0.5387], ["O", 0.2678, 0.5924, 0.6869], ["O", 0.9346, 0.9726, 0.4787], ["Ga", 0.9816, 0.7712, 0.894], ["O", 0.9046, 0.2332, 0.724], ["Ga", 0.6033, 0.6926, 0.7923], ["O", 0.144, 0.1585, 0.6401], ["O", 0.1043, 0.9243, 0.5917], ["O", 0.0247, 0.4241, 0.4793], ["Ga", 0.9331, 0.6082, 0.6594], ["O", 0.8818, 0.7716, 0.5531], ["O", 0.2667, 0.2715, 0.4808], ["Ga", 0.0791, 0.2821, 0.6081], ["Mg", 0.6362, 0.3717, 0.5076], ["O", 0.7423, 0.4427, 0.7101], ["Ga", 0.4498, 0.9464, 0.9224], ["O", 0.0944, 0.8767, 0.69], ["O", 0.3291, 0.25, 0.8037], ["Mg", 0.208, 0.753, 0.7076], ["Mg", 0.2928, 0.1693, 0.6768], ["Ga", 0.8874, 0.6259, 0.8127], ["O", 0.6327, 0.123, 0.4389], ["O", 0.7827, 0.1939, 0.5554], ["O", 0.3514, 0.007, 0.8761], ["O", 0.541, 0.2183, 0.52], ["O", 0.6249, 0.6187, 0.4362], ["Ga", 0.8962, 0.0301, 0.9132], ["O", 0.7846, 0.066, 0.8128], ["O", 0.6793, 0.9434, 0.5343], ["Mg", 0.3938, 0.5837, 0.5265], ["O", 0.435, 0.5137, 0.9114], ["O", 0.6444, 0.6661, 0.8859], ["Ga", 0.4675, 0.1098, 0.7465], ["O", 0.5381, 0.0877, 0.5979], ["O", 0.8524, 0.8846, 0.8832], ["Ga", 0.1163, 0.2401, 0.9082], ["O", 0.3119, 0.3124, 0.559], ["Mg", 0.071, 0.8686, 0.7984], ["Ga", 0.3635, 0.3898, 0.6084], ["Ga", 0.8301, 0.8802, 0.5102], ["O", 0.4598, 0.9899, 0.4699], ["Ga", 0.3898, 0.9918, 0.5927], ["Ga", 0.7019, 0.408, 0.8206], ["Ga", 0.4538, 0.9133, 0.6743], ["O", 0.6392, 0.633, 0.9824], ["O", 0.8374, 0.9804, 0.9642], ["O", 0.1908, 0.006, 0.8109], ["Ga", 0.5031, 0.5682, 0.8654], ["O", 0.8627, 0.7471, 0.6845], ["O", 0.2836, 0.255, 0.8944], ["Ga", 0.3742, 0.3699, 0.9283], ["O", 0.1211, 0.6232, 0.4447], ["Ga", 0.4387, 0.626, 0.7086], ["Ga", 0.5713, 0.8119, 0.5444], ["Ga", 0.0098, 0.7965, 0.5873], ["Ga", 0.106, 0.9922, 0.6448], ["O", 0.7844, 0.3053, 0.7861], ["Ga", 0.3751, 0.1963, 0.5226], ["O", 0.7817, 0.439, 0.5449], ["O", 0.3226, 0.9813, 0.9589], ["O", 0.046, 0.656, 0.6159], ["O", 0.2283, 0.7733, 0.7738], ["O", 0.9068, 0.6313, 0.8731], ["Ga", 0.514, 0.6824, 0.6167], ["O", 0.4487, 0.756, 0.5094], ["O", 0.3947, 0.5282, 0.7564], ["O", 0.7267, 0.5754, 0.8035], ["O", 0.2245, 0.8241, 0.4741], ["O", 0.5249, 0.2679, 0.7489], ["O", 0.9968, 0.2653, 0.9527], ["Ga", 0.6878, 0.8303, 0.8754], ["O", 0.7685, 0.3056, 0.4698], ["O", 0.223, 0.4996, 0.8219], ["Ga", 0.906, 0.1633, 0.7796], ["O", 0.4135, 0.2794, 0.6478], ["O", 0.4952, 0.0724, 0.6898], ["Mg", 0.7887, 0.6086, 0.5676], ["O", 0.7608, 0.7621, 0.4782], ["O", 0.0668, 0.072, 0.8984], ["O", 0.4841, 0.2669, 0.9528], ["O", 0.915, 0.291, 0.6283], ["O", 0.5467, 0.198, 0.8495], ["O", 0.6238, 0.6718, 0.5711], ["O", 0.2173, 0.5416, 0.534], ["O", 0.2843, 0.0803, 0.7365], ["O", 0.7528, 0.4147, 0.8751], ["Ga", 0.5633, 0.1939, 0.6456], ["O", 0.931, 0.0206, 0.6604], ["Mg", 0.699, 0.2791, 0.7306], ["Ga", 0.7843, 0.3295, 0.5913], ["O", 0.4698, 0.9769, 0.781], ["O", 0.6028, 0.9684, 0.8921], ["Ga", 0.9288, 0.9118, 0.707], ["O", 0.2215, 0.3096, 0.7175], ["O", 0.5343, 0.5711, 0.6622], ["O", 0.5335, 0.4393, 0.8251], ["O", 0.1877, 0.4132, 0.6278], ["O", 0.1466, 0.1274, 0.9884], ["Ga", 0.1999, 0.2066, 0.7656], ["Ga", 0.0804, 0.4077, 0.8244], ["O", 0.0502, 0.3067, 0.5515], ["O", 0.1141, 0.1155, 0.4472], ["O", 0.5881, 0.817, 0.6553], ["O", 0.9924, 0.7752, 0.9505], ["Ga", 0.3853, 0.1693, 0.8547], ["O", 0.7597, 0.9127, 0.7292], ["O", 0.9622, 0.9944, 0.7626], ["Ga", 0.7707, 0.5622, 0.9014], ["Ga", 0.8054, 0.9117, 0.7868], ["Ga", 0.1836, 0.9761, 0.8697], ["O", 0.4959, 0.8014, 0.9478], ["O", 0.4949, 0.4778, 0.4851], ["O", 0.39, 0.5593, 0.5936]]}, "structure_after_r2scan": {"lattice_angstrom": [[10.88, 0.0, 0.0], [0.0, 10.88, 0.0], [0.0, 0.0, 31.546]], "sites_fractional": [["Si", 0.0026, 0.0157, 0.4336], ["Si", 0.2188, 0.2152, 0.4321], ["Si", 0.032, 0.5024, 0.4343], ["Si", 0.207, 0.7372, 0.4321], ["Si", 0.5232, 0.0243, 0.4263], ["Si", 0.7251, 0.234, 0.4265], ["Si", 0.5123, 0.5151, 0.434], ["Si", 0.7237, 0.7213, 0.4309], ["Si", 0.1299, 0.3685, 0.388], ["Si", 0.3696, 0.1224, 0.3877], ["Si", 0.1074, 0.8744, 0.388], ["Si", 0.3665, 0.6298, 0.3938], ["Si", 0.6112, 0.3739, 0.3871], ["Si", 0.8736, 0.1276, 0.388], ["Si", 0.626, 0.8708, 0.3881], ["Si", 0.8764, 0.6126, 0.3932], ["Si", 0.9995, 0.2498, 0.3446], ["Si", 0.2442, 0.9945, 0.3454], ["Si", 0.9912, 0.7426, 0.3455], ["Si", 0.2534, 0.5001, 0.3462], ["Si", 0.4922, 0.2481, 0.3438], ["Si", 0.7509, 0.9982, 0.345], ["Si", 0.4954, 0.7474, 0.3463], ["Si", 0.748, 0.4969, 0.3463], ["Si", 0.125, 0.125, 0.3018], ["Si", 0.375, 0.375, 0.3018], ["Si", 0.125, 0.625, 0.3018], ["Si", 0.375, 0.875, 0.3018], ["Si", 0.625, 0.125, 0.3018], ["Si", 0.875, 0.375, 0.3018], ["Si", 0.625, 0.625, 0.3018], ["Si", 0.875, 0.875, 0.3018], ["Si", 0.0, 0.0, 0.2587], ["Si", 0.25, 0.25, 0.2587], ["Si", 0.0, 0.5, 0.2587], ["Si", 0.25, 0.75, 0.2587], ["Si", 0.5, 0.0, 0.2587], ["Si", 0.75, 0.25, 0.2587], ["Si", 0.5, 0.5, 0.2587], ["Si", 0.75, 0.75, 0.2587], ["Si", 0.125, 0.375, 0.2155], ["Si", 0.375, 0.125, 0.2155], ["Si", 0.125, 0.875, 0.2155], ["Si", 0.375, 0.625, 0.2155], ["Si", 0.625, 0.375, 0.2155], ["Si", 0.875, 0.125, 0.2155], ["Si", 0.625, 0.875, 0.2155], ["Si", 0.875, 0.625, 0.2155], ["Si", 0.0, 0.25, 0.1724], ["Si", 0.25, 0.0, 0.1724], ["Si", 0.0, 0.75, 0.1724], ["Si", 0.25, 0.5, 0.1724], ["Si", 0.5, 0.25, 0.1724], ["Si", 0.75, 0.0, 0.1724], ["Si", 0.5, 0.75, 0.1724], ["Si", 0.75, 0.5, 0.1724], ["Si", 0.125, 0.125, 0.1293], ["Si", 0.375, 0.375, 0.1293], ["Si", 0.125, 0.625, 0.1293], ["Si", 0.375, 0.875, 0.1293], ["Si", 0.625, 0.125, 0.1293], ["Si", 0.875, 0.375, 0.1293], ["Si", 0.625, 0.625, 0.1293], ["Si", 0.875, 0.875, 0.1293], ["Si", 0.0033, 0.996, 0.0855], ["Si", 0.2532, 0.2503, 0.0872], ["Si", 0.9954, 0.5009, 0.0871], ["Si", 0.2553, 0.7482, 0.0836], ["Si", 0.5031, 0.9967, 0.0859], ["Si", 0.7519, 0.2552, 0.0861], ["Si", 0.5002, 0.5002, 0.0834], ["Si", 0.7517, 0.7516, 0.0855], ["Si", 0.1226, 0.3754, 0.0468], ["Si", 0.3853, 0.1312, 0.0445], ["Si", 0.1322, 0.8765, 0.04], ["Si", 0.3807, 0.625, 0.0364], ["Si", 0.6318, 0.3787, 0.0396], ["Si", 0.8816, 0.1312, 0.0451], ["Si", 0.6309, 0.8765, 0.0408], ["Si", 0.8808, 0.6311, 0.0419], ["Si", 0.0328, 0.2274, 0.0023], ["Si", 0.2475, 0.0261, 0.0018], ["Si", 0.03, 0.7273, 0.9977], ["Si", 0.2226, 0.5088, 0.0016], ["Si", 0.5306, 0.227, 0.9988], ["Si", 0.7438, 0.0272, 0.0026], ["Si", 0.5297, 0.7388, 0.9937], ["Si", 0.7376, 0.5306, 0.9986], ["O", 0.4445, 0.6854, 0.8239], ["Mg", 0.9001, 0.425, 0.7385], ["Ga", 0.6759, 0.481, 0.6582], ["Ga", 0.296, 0.6307, 0.7963], ["Ga", 0.3535, 0.8923, 0.4977], ["O", 0.6974, 0.1855, 0.6787], ["O", 0.8025, 0.5544, 0.6264], ["Ga", 0.6908, 0.7852, 0.6986], ["O", 0.013, 0.5114, 0.6957], ["Ga", 0.2995, 0.9404, 0.7764], ["O", 0.1004, 0.8305, 0.864], ["O", 0.051, 0.2553, 0.7941], ["Mg", 0.1944, 0.5737, 0.5934], ["Ga", 0.8646, 0.1814, 0.6713], ["O", 0.9113, 0.7815, 0.7927], ["O", 0.1287, 0.6183, 0.9864], ["O", 0.6705, 0.8328, 0.8169], ["O", 0.7974, 0.1655, 0.8951], ["Ga", 0.6706, 0.1108, 0.8611], ["O", 0.6367, 0.3525, 0.6201], ["Ga", 0.1659, 0.3822, 0.5177], ["O", 0.0237, 0.3563, 0.8769], ["Ga", 0.6395, 0.1053, 0.5501], ["O", 0.4506, 0.8287, 0.585], ["Ga", 0.1744, 0.4557, 0.6879], ["O", 0.2401, 0.4143, 0.9621], ["O", 0.3152, 0.9834, 0.6434], ["O", 0.8003, 0.4853, 0.9527], ["O", 0.5877, 0.696, 0.735], ["O", 0.9657, 0.5035, 0.7922], ["Mg", 0.8982, 0.3219, 0.5117], ["Ga", 0.4222, 0.384, 0.7835], ["Mg", 0.8614, 0.33, 0.9123], ["O", 0.6319, 0.1194, 0.9863], ["O", 0.3748, 0.8022, 0.7093], ["O", 0.3339, 0.0264, 0.5392], ["O", 0.2659, 0.5984, 0.6859], ["O", 0.9351, 0.9703, 0.4775], ["Ga", 0.973, 0.7751, 0.8961], ["O", 0.8998, 0.2398, 0.7245], ["Ga", 0.5958, 0.6979, 0.7925], ["O", 0.1415, 0.1595, 0.6409], ["O", 0.0951, 0.9283, 0.5929], ["O", 0.0231, 0.4203, 0.4786], ["Ga", 0.9305, 0.6136, 0.6588], ["O", 0.8814, 0.7699, 0.5511], ["O", 0.2649, 0.2673, 0.4806], ["Ga", 0.0767, 0.2816, 0.6079], ["Mg", 0.6325, 0.3687, 0.5063], ["O", 0.7385, 0.4484, 0.7092], ["Ga", 0.4433, 0.9481, 0.9237], ["O", 0.0883, 0.8819, 0.6914], ["O", 0.3227, 0.2516, 0.803], ["Mg", 0.2022, 0.7565, 0.7079], ["Mg", 0.2922, 0.1705, 0.6764], ["Ga", 0.8779, 0.6309, 0.8139], ["O", 0.6321, 0.1208, 0.4398], ["O", 0.782, 0.1887, 0.5572], ["O", 0.3452, 0.0102, 0.8766], ["O", 0.5385, 0.2173, 0.5221], ["O", 0.6252, 0.6117, 0.4384], ["Ga", 0.8897, 0.0362, 0.9136], ["O", 0.7751, 0.0722, 0.8128], ["O", 0.6792, 0.9428, 0.534], ["Mg", 0.3881, 0.582, 0.5229], ["O", 0.4246, 0.5164, 0.9108], ["O", 0.6379, 0.6706, 0.8861], ["Ga", 0.4557, 0.1208, 0.7484], ["O", 0.5388, 0.0858, 0.5993], ["O", 0.8459, 0.8897, 0.8832], ["Ga", 0.1105, 0.2461, 0.9098], ["O", 0.3065, 0.3044, 0.5594], ["Mg", 0.062, 0.8727, 0.8006], ["Ga", 0.3597, 0.3891, 0.6064], ["Ga", 0.8287, 0.8805, 0.5082], ["O", 0.4568, 0.9944, 0.4709], ["Ga", 0.3933, 0.9872, 0.5923], ["Ga", 0.6929, 0.4124, 0.8213], ["Ga", 0.4476, 0.9195, 0.6766], ["O", 0.6363, 0.6338, 0.9821], ["O", 0.8286, 0.9837, 0.9634], ["O", 0.1823, 0.0084, 0.8122], ["Ga", 0.4969, 0.5742, 0.8663], ["O", 0.8568, 0.7516, 0.6838], ["O", 0.2768, 0.2584, 0.8939], ["Ga", 0.3679, 0.3717, 0.9289], ["O", 0.1202, 0.6202, 0.4458], ["Ga", 0.4352, 0.6329, 0.708], ["Ga", 0.5755, 0.8053, 0.5396], ["Ga", 0.0054, 0.7985, 0.5861], ["Ga", 0.0968, 0.9957, 0.6456], ["O", 0.776, 0.3119, 0.786], ["Ga", 0.3725, 0.1913, 0.5218], ["O", 0.7799, 0.4358, 0.5445], ["O", 0.3134, 0.9821, 0.9583], ["O", 0.0453, 0.6594, 0.6153], ["O", 0.219, 0.7774, 0.7747], ["O", 0.8973, 0.6369, 0.8738], ["Ga", 0.5102, 0.6843, 0.6141], ["O", 0.449, 0.7521, 0.5063], ["O", 0.3894, 0.5362, 0.756], ["O", 0.7184, 0.5798, 0.8033], ["O", 0.2228, 0.8177, 0.4756], ["O", 0.5151, 0.2782, 0.7492], ["O", 0.9905, 0.2681, 0.9535], ["Ga", 0.6817, 0.8352, 0.8762], ["O", 0.7662, 0.3013, 0.4703], ["O", 0.2203, 0.4987, 0.8193], ["Ga", 0.8971, 0.17, 0.78], ["O", 0.4107, 0.283, 0.6471], ["O", 0.4828, 0.081, 0.6915], ["Mg", 0.7888, 0.6068, 0.5655], ["O", 0.7461, 0.7621, 0.4801], ["O", 0.0591, 0.0782, 0.8983], ["O", 0.4781, 0.2696, 0.9533], ["O", 0.9128, 0.293, 0.6287], ["O", 0.539, 0.2029, 0.8496], ["O", 0.625, 0.6708, 0.5704], ["O", 0.2148, 0.5351, 0.533], ["O", 0.2722, 0.0853, 0.7367], ["O", 0.7468, 0.4203, 0.8752], ["Ga", 0.5598, 0.1969, 0.6455], ["O", 0.9246, 0.0269, 0.6621], ["Mg", 0.6895, 0.288, 0.7308], ["Ga", 0.7826, 0.3279, 0.5907], ["O", 0.4576, 0.987, 0.7823], ["O", 0.595, 0.9727, 0.8922], ["Ga", 0.9222, 0.9169, 0.7081], ["O", 0.2181, 0.3164, 0.717], ["O", 0.5331, 0.5796, 0.6613], ["O", 0.5249, 0.4453, 0.8256], ["O", 0.1842, 0.4146, 0.6273], ["O", 0.1423, 0.1298, 0.9882], ["Ga", 0.1911, 0.2148, 0.7649], ["Ga", 0.0734, 0.4128, 0.8251], ["O", 0.0464, 0.3066, 0.5517], ["O", 0.1137, 0.1139, 0.4467], ["O", 0.5792, 0.8245, 0.6562], ["O", 0.978, 0.773, 0.9524], ["Ga", 0.3779, 0.1713, 0.8549], ["O", 0.7537, 0.9149, 0.7297], ["O", 0.9537, 0.0002, 0.7637], ["Ga", 0.7631, 0.5662, 0.903], ["Ga", 0.7973, 0.9172, 0.7875], ["Ga", 0.1771, 0.98, 0.8714], ["O", 0.4937, 0.8045, 0.9487], ["O", 0.4897, 0.4721, 0.484], ["O", 0.3873, 0.5582, 0.592]]}, "definitions": "The barrier for holes is the channel's valence edge less the insulator's, and that for electrons is the insulator's conduction edge less the channel's. By our own rule, the glass's valence edge passes over one filled level for every 20 anions, which in oxides usually puts it 0.2 to 0.7 eV under the highest, and with nitrogen can put it further. Its conduction edge passes over up to as many empty levels that are spread over fewer than ten atoms.", "notes_on_the_results": {"why_null": "Most of this design's stacks have no gap, so charge can cross their interfaces and pin the line-up. The mean barriers are left null, as are those of each stack with no gap."}, "run_times": ["r²SCAN and HSE06 on the channel's crystal in our DFT code (8 atoms): 26 s on 16 vCPUs (Intel Xeon).", "melt, quench and vibrations of the glass with PET-MAD, 6 runs (120 atoms): 1,311 to 3,586 s each on 4 vCPUs (AMD EPYC, Intel Xeon).", "r²SCAN relaxation of the glass in our DFT code, 6 runs (120 atoms): 123 to 498 s each on 16 vCPUs (AMD EPYC, Intel Xeon).", "levels of the glass in our DFT code, once with HSE06 and twice with dielectric-dependent PBE0, 6 runs (120 atoms): 364 to 600 s each on 16 vCPUs (AMD EPYC).", "melt and quench of the insulator on the channel with PET-MAD, 10 runs (236 atoms): 533 to 1,902 s each on 16 vCPUs (AMD EPYC, Intel Xeon).", "r²SCAN relaxation of the stack in our DFT code, 10 runs (236 atoms): 126 to 363 s each on 16 vCPUs (AMD EPYC, Intel Xeon)."]}